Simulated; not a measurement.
{"formula": "BiAlO3", "space_group": "R3m", "property": "vacancy", "of": {"defect": "Bi vacancy", "charge": 0}, "method": {"name": "r²SCAN supercell, relaxed in a fixed cell", "program": "dft", "known_error": "In 25 pure metals the vacancy's energy was 0.3 eV from the measured one on average and up to 1.1 eV off, and five vacancies other than O's in compounds with a gap were 0.2 to 1.1 eV too low; no alloy or metallic compound was checked, and of magnetic compounds only two oxides, whose O vacancies were 0.3 and 0.9 eV too high."}, "notes": ["It is in a supercell of 80 atoms that repeats every 10.7 Å.", "In the compound the chemical potential of Bi is at most its element's, and wherever it is lower, the vacancy costs less by as much.", "Only the neutral defect was calculated, though in a crystal with a gap a charged one may cost less.", "The values leave out spin–orbit coupling.", "The remaining notes are on the crystal's structure and ground state.", "A measured crystal that otherwise matches it is reported with a distortion to a lower symmetry, which the calculated one lacks.", "The measured crystal that matches it was made under high pressure, and may be only metastable at normal pressure.", "With spin–orbit coupling a gap in r²SCAN is usually too narrow, so it needn't be nearer the real one than the gap without."], "caution": "Some of these results are doubtful; see the notes after them.", "values": {"formation_energy_with_its_atom_put_in_its_element_eV": 6.64, "the_same_with_no_atom_moved_eV": 8.22, "element_as": "rhombohedral Bi (space group R-3m)", "change_of_net_moment_muB": null}, "structure": {"cell": {"a": 5.375, "c": 6.728}, "sites": [["Bi", "3a", 0, 0, 0], ["Al", "3a", 0, 0, 0.4416], ["O", "9b", 0.161, 0.839, 0.2483]], "relaxed_in": "r²SCAN", "starting_structure": "a calculated one from the Open Quantum Materials Database"}, "ground_state": {"method": "r²SCAN", "program": "dft", "energy_above_hull_meV_per_atom": 57, "magnetic_order": "none"}, "notes_on_the_results": {"notes": ["Another defect let the crystal relax to a form that is 3 meV per atom lower, so the crystal is unstable at 0 K, and these numbers are for the undistorted form.", "Relaxing moves the nearest atoms: 3 O by 0.19 Å outwards.", "It has no moment in this cell, where both spins share an odd number of electrons equally, though a lone vacancy would have at least one unpaired. A state with 2.2 μB lies 0.27 eV lower in this cell. It was set aside, since it lies higher once each has its estimated correction for band filling. That estimate is rough for such a vacancy, so its moment is unsure. The crystal's gap in r²SCAN is 3.21 eV, and the vacancy leaves 3.0 holes in the valence band or near it. Electrons or holes crowd the band of so small a cell, and an estimate of that, 0.48 eV, has been taken off the energy. Even so, the vacancy's energy can lie 0.5 eV from a lone one's.", "Many real oxides, nitrides and halides trap a hole on one or two anions beside a cation's vacancy, and a functional without exact exchange tends to spread it. So such a vacancy's empty levels may lie much deeper in the gap, and nothing here shows that it is a shallow acceptor.", "A learned potential (PET-OMat) finds the crystal itself ready to distort, which may be its own error, so DFT started from the undistorted crystal. There was no general search for other minima, and one may be lower. Eight further starting structures for DFT had a new bond between two of the vacancy's anions, or one anion moved into the empty site. Those gave no clearly lower form. Also relaxed: the same site from a starting structure with bonded anions, 0.03 eV higher, but 0.45 eV lower without our estimates for crowded bands (its largest move is O's 1.44 Å and its shortest new contact is O–O at 1.36 Å); the same site from a starting structure with bonded anions, 0.07 eV higher, but 0.41 eV lower without our estimates for crowded bands (its largest move is O's 1.48 Å and its shortest new contact is O–O at 1.34 Å); the same site from a starting structure with an anion in the empty site, 0.31 eV higher, but 0.22 eV lower without our estimates for crowded bands (its largest move is O's 1.48 Å and its shortest new contact is O–O at 1.36 Å); the same site from a starting structure with bonded anions, 0.64 eV higher; the same site from a starting structure with bonded anions, 1.19 eV higher.", "The remaining notes are on the crystal's structure and ground state.", "The crystal's relaxation began in space group Cm with 5 atoms in the primitive cell, and ended within 0.03 Å of the higher symmetry of space group R3m.", "Another structure of this formula, one built by analogy with a form of BiGaO₃, in space group Pcca, lies 10 meV per atom below the crystal.", "Without spin–orbit coupling, a wide gap in r²SCAN of an oxide of Bi is typically within about 10% of the measured edge of absorption."]}, "run_times": {"this_property": ["The learned potential PET-OMat, relaxations of a supercell with a vacancy (79 atoms, 1 defect position): 55 s on 16 vCPUs (AMD EPYC).", "r²SCAN relaxation in a fixed cell, 19 runs (9 k-points): from 26 s (80 atoms, 5 steps) to 5.5 min (79 atoms, spin-polarised, 16 steps) on 16 vCPUs, summing to 36 min.", "r²SCAN single point, 22 runs (79 atoms): from 20 s (9 k-points) to 1.7 min (16 k-points, spin-polarised) on 16 vCPUs, summing to 22 min.", "r²SCAN single point, 2 runs (5 atoms): 6 s (144 k-points) and 12 s (256 k-points) on 4 vCPUs (Intel Xeon).", "Together these used 16 vCPU-hours.", "Its runs, timed or not, include those on the perfect crystal, but not any shared ones behind its element's energy."]}}